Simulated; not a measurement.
{"formula": "Cs3Cd2PuBr9", "space_group": "P-3m1", "property": "relaxed structure and formation energy", "method": {"name": "r²SCAN+U (U = 1 eV on Pu)", "program": "dft", "known_error": "On 18 oxides and halides of Np and Pu in our tests, each left out of the fit of its elements' energies, it missed measured formation enthalpies by 0.04 eV per atom on average, but, partly against estimated enthalpies, it put some halides 0.05 to 0.27 too low."}, "notes": ["A learned potential took the relaxation's first steps, and DFT finished it. No distortion of lower symmetry was looked for, except any that an order of spins or orbitals brings, so the crystal may be unstable against one.", "The values with spin–orbit coupling rest on a further run, with no atom moved and the spins started along c. All the others leave it out.", "The hull is built from a list of measured and predicted phases of these elements, in the same method. Most of those were relaxed by a learned potential and then loosely by DFT, which in a few left the potential's cell as it was.", "The energies of the metals with a U, and of O₂, F₂ and Cl₂, each have a shift that is fitted to measured formation enthalpies.", "The density takes Pu's mass number as 244.", "The states at the Fermi level are averaged over about 0.1 eV.", "A label such as Cs1 counts that element's sites, in the structure's order.", "The formation energy is relative to bcc Cs, hcp Cd, Pu's fitted energy and solid Br₂.", "Our list of phases has no other structure of this formula, so none was compared.", "In our tests, r²SCAN+U put plutonium's dihalides, Pu₂Cl₅ and Pu₂Br₅ 40 to 110 meV per atom below mixtures of the metal and the trihalide. That is doubtful, since a study of the phase diagram of Pu and PuCl₃ found no lower chloride (Los Alamos report LADC-5728).", "The moments on plutonium are the spins alone, without the orbital moment, which opposes the spin and is usually as large or larger. The real moments on plutonium, and their order, may be quite different, and in many such metals they vanish. With five 5f electrons plutonium's real moment is about 1 μB at most, and with six it is zero, so a larger spin here doesn't mean a larger real moment.", "Plutonium has no stable isotope, so this crystal is radioactive.", "The formation energy isn't corrected for spin–orbit coupling.", "r²SCAN+U can choose the wrong magnetic order, or give one to a crystal that really has none."], "caution": "Some of these results are doubtful; see the notes after them.", "structure": {"cell": {"a": 8.055, "c": 9.849}, "sites": [["Cs", "1a", 0, 0, 0], ["Cs", "2d", "1/3", "2/3", 0.3225], ["Cd", "2d", "1/3", "2/3", 0.8465], ["Pu", "1b", 0, 0, 0.5], ["Br", "3e", 0.5, 0, 0], ["Br", "6i", 0.1717, 0.8283, 0.6691]], "relaxed_in": "r²SCAN+U (U = 1 eV on Pu)", "before_relaxation": {"source": "a calculated one from the Alexandria database", "space_group": "P-3m1", "cell": {"a": 8.132, "c": 9.973}, "sites": [["Cs", "1a", 0, 0, 0], ["Cs", "2d", "1/3", "2/3", 0.3187], ["Cd", "2d", "1/3", "2/3", 0.8452], ["Pu", "1b", 0, 0, 0.5], ["Br", "3e", 0.5, 0, 0], ["Br", "6i", 0.1688, 0.8312, 0.6671]]}}, "values": {"formation_energy_eV_per_atom": -1.661, "energy_above_hull_meV_per_atom": 54, "band_gap_eV": 0.0, "states_at_fermi_level_per_eV_per_atom": 0.25, "unenhanced_sommerfeld_coefficient_mJ_per_K2_per_mol_of_atoms": 0.58, "density_g_per_cm3": 4.76, "volume_Å3_per_atom": 36.9, "magnetic_order": "antiferromagnetic", "kind_of_order_is_decided_in_this_method": true, "net_moment_μB_per_formula_unit": 0.0, "band_gap_with_spin_orbit_eV": 0.0, "states_at_fermi_level_with_spin_orbit_per_eV_per_atom": 0.24, "dimensions_of_bonding": 3, "is_polar": false, "nearest_neighbours_Å": {"Cd–Br": 2.77, "Pu–Br": 2.92, "Cs–Br": 3.94}, "neighbours": {"Cs1": "12 Br (6 at 4.03 and 6 at 4.04 Å) [CsBr₁₂ cuboctahedron]", "Cs2": "12 Br (3 at 3.94, 6 at 4.03 and 3 at 4.09 Å) [CsBr₁₂ cuboctahedron]", "Cd": "6 Br (3 at 2.77 and 3 at 2.85 Å) [CdBr₆ octahedron, angles 86 to 93°]", "Pu": "6 Br at 2.92 Å [PuBr₆ octahedron]", "Br1": "2 Cd at 2.77 Å (180° apart) and 4 Cs (2 at 3.94 and 2 at 4.03 Å)", "Br2": "1 Cd at 2.85 Å, 1 Pu at 2.92 Å and 4 Cs (2 at 4.03, 1 at 4.04 and 1 at 4.09 Å)"}, "lowest_mixture_of_other_formulas": [{"formula": "CsCdBr3", "space_group": "P6_3/mmc", "share_of_atoms": 0.5, "formation_energy_eV_per_atom": -1.5, "structure_is_from": "the Materials Project"}, {"formula": "Cs3PuBr6", "space_group": "P2_1/c", "share_of_atoms": 0.267, "formation_energy_eV_per_atom": -2.081, "structure_is_by_analogy": true}, {"formula": "CsPu2Br7", "space_group": "Pnma", "share_of_atoms": 0.2, "formation_energy_eV_per_atom": -2.049, "structure_is_by_analogy": true}, {"formula": "Cd", "share_of_atoms": 0.033}], "energy_above_that_mixture_meV_per_atom": 54}, "notes_on_the_results": {"notes": ["Through its 6 Br, Cd shares corners with 3 Cd (Cd–Br–Cd 180°) and 3 Pu. Through its 6 Br, Pu shares corners with 6 Cd. That count leaves out Cs.", "An order of the f orbitals strains the crystal by up to 0.2% and shifts atoms by up to 0.06 Å, which is averaged out in the structure that is given.", "Occupations of the f shells' natural orbitals, out of 1 for each spin, with U = 1 eV on Pu: Pu, majority 1.00 × 4, 0.99, 0.53, 0.04 and minority 0.03, 0.02 × 2, 0.01 × 3, 0.00. These 5f orbitals are found without spin–orbit coupling, which would mix them, so the real states are combinations of them.", "The electrons with a U may settle in several states, and this is the lowest that a search found in this cell. The orbitals with a U have less symmetry than the starting structure, and the atoms were free to follow.", "The crystal comes out as a metal with its U, which suits insulators: a U favours moments, and an order of charges or orbitals that would open a gap can be missed."]}, "run_times": {"relaxation_and_ground_state": ["The learned potential PET-OMat, first guess at the structure, which DFT may not use (15 atoms): 7 s on 4 vCPUs (Intel Xeon).", "r²SCAN+U single point, 4 runs (15 atoms, 18 k-points, spin-polarised): 64 s to 9.1 min each on 4 vCPUs, summing to 14 min.", "r²SCAN+U single point, 11 runs (spin-polarised, light settings): from 11 s (15 atoms, 50 k-points) to 2.0 min (30 atoms, 24 k-points) on 16 vCPUs, summing to 9.3 min.", "r²SCAN+U single point (30 atoms, 90 k-points, spin-polarised): 38 min on 32 vCPUs (Intel Xeon).", "r²SCAN+U search for the lowest filling of the orbitals, 3 runs (spin-polarised, light settings): from 97 s to 5.8 min (both of those: 15 atoms, 9 k-points) on 4 vCPUs (Intel Xeon), summing to 9.9 min.", "r²SCAN+U relaxation, 6 runs (spin-polarised): from 4.5 min (15 atoms, 144 k-points, 2 steps) to 34 min (30 atoms, 72 k-points, 2 steps) on 16 vCPUs (Intel Xeon), summing to 72 min.", "r²SCAN+U relaxation (30 atoms, 90 k-points, spin-polarised, 2 steps): 31 min on 32 vCPUs (Intel Xeon).", "r²SCAN+U single point with band energies (30 atoms, 72 k-points, bands at 77 k-points, spin-polarised): 8.1 min on 16 vCPUs (Intel Xeon).", "r²SCAN+U single point with density of states (30 atoms, 30 k-points, 240-point k-mesh for the density of states, spin-polarised): 2.7 min on 16 vCPUs (Intel Xeon).", "r²SCAN+U+SOC single point with density of states (30 atoms, 30 k-points, 240-point k-mesh for the density of states): 52 min on 32 vCPUs (Intel Xeon).", "Together these used 90 vCPU-hours."]}}